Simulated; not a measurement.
{"formula": "Fe6O7F5", "space_group": "C2", "property": "band gap", "method": {"name": "HSE06, without phonons or spin–orbit coupling", "program": "dft", "known_error": "In our tests on 44 magnetic insulators of 3d metals, HSE06 missed the measured gap, mostly an edge of absorption, by 0.7 eV on average, and was usually too wide."}, "notes": ["The least direct gap is taken within one spin.", "HSE06's band edges were sought on its k-mesh, at points where the ground state's bands lie at or near their edges, and where its own levels pointed to a narrower gap. So a place that symmetry doesn't fix is usually taken from those bands, and is only rough.", "Coordinates of k are in the reciprocal axes of the conventional cell.", "The remaining notes are on the crystal's structure and ground state.", "r²SCAN+U can choose the wrong magnetic order, or give one to a crystal that really has none."], "structure": {"cell": {"a": 9.09, "b": 6.402, "c": 7.495, "beta": 115.72}, "sites": [["Fe", "2a", 0, 0, 0], ["Fe", "2b", 0, 0.0325, 0.5], ["Fe", "4c", 0.1599, 0.5352, 0.6804], ["Fe", "4c", 0.1893, 0.539, 0.1497], ["O", "2a", 0, 0.7109, 0], ["O", "4c", 0.1515, 0.228, 0.6583], ["O", "4c", 0.1524, 0.8397, 0.6598], ["O", "4c", 0.227, 0.0282, 0.0395], ["F", "2a", 0, 0.3232, 0], ["F", "4c", 0.074, 0.5312, 0.3737], ["F", "4c", 0.1082, 0.0323, 0.2992]], "relaxed_in": "r²SCAN+U (U = 2.5 eV on Fe)", "starting_structure": "a calculated one from the Materials Project"}, "values": {"band_gap_eV": 1.81, "gap_type": "between opposite spins", "valence_top_at": "zone-boundary point k = (0.5, 0.5, −0.5)", "conduction_bottom_at": "near k = (0.02, 0.41, 0.48)", "least_direct_gap_eV": 2.03, "least_direct_gap_at": "near k = (0, 0.37, 0.5)", "sizes_of_the_largest_moments_within_atomic_spheres_μB": {"Fe": 3.95, "O": 0.11}}, "ground_state": {"method": "r²SCAN+U", "program": "dft", "energy_above_hull_meV_per_atom": 48, "band_gap_eV": 0.76, "magnetic_order": "ferrimagnetic"}, "notes_on_the_results": {"notes": ["The valence top is in the majority spin, and the conduction bottom in the other."]}, "run_times": {"this_property": ["HSE06 single point with band energies (18 atoms, 45 k-points, bands at 11 k-points, spin-polarised): 65 s on 16 vCPUs (AMD EPYC)."]}}